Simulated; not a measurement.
{"formula": "TbMo6S8", "space_group": "R-3", "property": "plasma frequency and Fermi velocity", "method": {"name": "r²SCAN", "program": "Our DFT code and BoltzTraP2 26.3.1", "known_error": "In our tests on 28 metals, its plasma frequencies missed the measured ones by 13% in the median and were mostly too high, most of all in the magnets Fe and FeSn, at 1.7 and 2.6 times the measured."}, "notes": ["BoltzTraP2 interpolated the bands from 342 irreducible k-points. The sums over the Fermi surface are at 300 K, without spin–orbit coupling. The plasma frequency is Drude's, unscreened. All electrons are taken to have one mean free path λ, which isn't calculated. Correlations that make electrons heavier are left out.", "The remaining notes are on the crystal's structure and ground state.", "Tb is calculated as trivalent, with its 4f electrons held in the core, so their moment and levels are left out. Its PAW file is pslibrary's, regenerated with an added f projector that was set by agreement with VASP."], "values": {"plasma_frequency_eV": 1.48, "rms_fermi_velocity_1e5_m_per_s": 2.04, "resistivity_times_mean_free_path_1e-16_ohm_m2": 47.1, "lowest_plasma_frequency_eV": 1.04, "highest_plasma_frequency_eV": 2.1, "resistivity_times_mean_free_path_along_best_axis_1e-16_ohm_m2": 23.2, "resistivity_times_mean_free_path_along_worst_axis_1e-16_ohm_m2": 96.9}, "structure": {"cell": {"a": 9.129, "c": 11.347}, "sites": [["Tb", "3a", 0, 0, 0], ["Mo", "18f", 0.0176, 0.1755, 0.4026], ["S", "6c", 0, 0, 0.239], ["S", "18f", 0.0018, 0.6224, 0.749]], "relaxed_in": "r²SCAN", "starting_structure": "a calculated one from the Materials Project"}, "ground_state": {"method": "r²SCAN", "program": "our DFT code", "energy_above_hull_meV_per_atom": 0, "magnetic_order_without_4f_moments": "none"}, "notes_on_the_results": {"notes": ["The plasma frequency is 1.04 eV in the ab plane and 2.10 along c, with a root mean square of 1.48. On their own k-mesh, these sums have 0.37 states per eV and atom at the Fermi level.", "The resistivity times λ is 96.9 × 10⁻¹⁶ Ω m² in the ab plane and 23.2 along c, with a harmonic mean of 47.1.", "The remaining notes are on the crystal's structure and ground state.", "The ground state's Fermi level lies about 0.2 eV below a gap of about 1.0 eV, with 1 hole between them for every 15 atoms."]}, "run_times": {"this_property": ["Our DFT code, r²SCAN single point with band energies, 5 runs (15 atoms, 196 k-points): from 13 s (bands at 46 k-points) to 28 s (bands at 342 k-points) on 16 vCPUs (AMD EPYC), summing to 1.7 min.", "BoltzTraP2, band interpolation and Boltzmann transport, 3 runs (15 atoms, 4 bands): from 3 s (148 irreducible k-points) to 4 s (342 irreducible k-points) on 4 vCPUs (AMD EPYC), summing to 11 s.", "Together these used 28 vCPU-minutes."]}}